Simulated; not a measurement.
{"formula": "BP", "space_group": "F-43m", "property": "sound speeds, the Debye temperature, and rough estimates of the thermal conductivity", "method": {"name": "Christoffel's equation for sound, starting from the crystal as relaxed in rev-vdW-DF2", "program": "VASP 6.6.1", "run_in": "rev-vdW-DF2", "by_quantity": ["Debye temperature, longitudinal speed of sound, transverse speed of sound: rev-vdW-DF2, from the elastic constants"], "in_general": "The elastic constants, from strained cells in the ground state's own method, give the speeds and the Debye temperature. Cahill's model gives the conductivity of a glass, and Slack's formula a rough one for the crystal, with no scattering calculated and the anharmonicity guessed from Poisson's ratio. In our test on 51 measured crystals, with r²SCAN's elastic constants, Slack's was typically off by a factor of 2.6, either way. The ground state's own program gives the stresses. Our own scripts fit the elastic constants to them, and apply the published formulas."}, "values": {"longitudinal_sound_speed_of_a_polycrystal_in_km/s": 11.32, "shear_sound_speed_of_a_polycrystal_in_km/s": 7.39, "Debye_mean_of_the_sound_speeds_in_km/s": 8.08, "highest_sound_speed_in_any_direction_in_km/s": 11.78, "lowest_sound_speed_in_any_direction_in_km/s": 6.68, "acoustic_impedance_of_a_polycrystal_in_MRayl": 33.5, "Debye_temperature_from_the_elastic_constants_in_K": 1059, "least_lattice_thermal_conductivity_at_300_K_by_Cahill's_model_in_W/(m_K)": 1.64, "lattice_thermal_conductivity_at_300_K_by_Slack's_formula_in_W/(m_K)": 366.3}, "structure": {"cell": {"a": 4.542}, "sites": [["B", "4a", 0, 0, 0], ["P", "4c", 0.25, 0.25, 0.25]], "relaxed_in": "rev-vdW-DF2", "starting_structure": "a measured one from the Crystallography Open Database"}, "notes_on_the_results": {"notes": ["Sound, from the elastic constants by VASP's rev-vdW-DF2: in a polycrystal 11.32 km/s lengthwise and 7.39 in shear, from a bulk modulus of 164 GPa, a shear modulus of 162 GPa and a density of 2.96 g/cm³. Its acoustic impedance is 33.5 MRayl.", "The three waves' speeds in km/s are 10.71, 7.91 and 7.91 along a. Over all directions they range from 6.68 to 11.78.", "Debye temperature: 1059 K, from a mean speed of 8.08 km/s, which is over the single crystal's directions and weights the slowest waves most.", "Cahill's model gives 1.64 W/(m K) at 300 K for the conductivity that its lattice would have as a glass, which is roughly the least that it could have.", "Slack's formula gives 370 W/(m K) at 300 K, for 2 atoms in the primitive cell and a Grüneisen parameter of 1.05, which is only guessed from Poisson's ratio, 0.13. No scattering of phonons was calculated."]}, "run_times": {"this_calculation": ["The learned potential PET-OMat, finite-difference Hessian to precondition DFT's relaxation, 2 runs (2 atoms): 10 s each on 4 vCPUs (AMD EPYC).", "VASP, rev-vdW-DF2 relaxation in a fixed cell for the elastic constants, 2 runs (2 atoms, 9×9×9 k-mesh, 2 steps): 16 s each on 16 vCPUs (AMD EPYC).", "Together these used 9.9 vCPU-minutes."]}}